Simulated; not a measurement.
{"subject": "Diffusion of Ni along the Σ7 (321)[-111] symmetric tilt boundary of Rh (fcc)", "series": ["Solutes and the host's own atoms diffusing along the Σ7 (321)[-111] symmetric tilt boundary of Rh (fcc), in which the moving element changes", "Diffusion of Ni along grain boundaries of Rh (fcc), in which the boundary changes", "Diffusion of Ni along the Σ7 (321)[-111] symmetric tilt boundary of metals, in which the host changes"], "method": "Plane-wave PAW r²SCAN, at a cutoff of 480 eV, with no spin–orbit coupling, zero-point energy, tunnelling or entropy. The periodic cell has 144 sites and one defect, 8.5 Å from its images. Its size is fixed, as are the atoms at its second boundary, 12.4 Å away. The perfect crystal's cell has 108 sites, and meshes that are about as dense. A learned potential proposed the defect's forms and the hops between them, some of several atoms at once, within about 4.5 Å of the boundary. An optimiser of ours then relaxed on r²SCAN's forces the forms that might be lowest, and the forms and saddles of the lowest routes, aiming at 0.03 eV/Å, on 5 k-points and with a Gaussian smearing of 0.25 eV. It passed by those of the host's hops that the potential, corrected by the case's DFT results, put about 0.3 eV or more under their route's top. Hops in which atoms pass from site to site in a ring round the cell were left out. Each relaxed hop was traced from end to end, in steps that move no atom by more than about 1 Å, so a short one may have no points but its ends and its top. No frequencies were calculated. Each energy is a single point on 29 k-points, with a search for lower electronic states, extrapolated from a smearing of 0.15 eV. There the program solves a few k-points and interpolates to the rest, and the search's trials take a coarser mesh. The other methods are such single points on r²SCAN's deciding structures, on 29 k-points, scaled to their own volume of Rh: PBEsol (360 eV, lengths × 0.9943) and RPBE (360 eV, lengths × 1.0142). Lengths, charges and moments are r²SCAN's. A route is a chain of hops that carries Ni on without end, at least partly along the named direction, and its migration barrier is its highest point over that defect's lowest form. A guest and its vacancy or extra atom travel together, within about half the cell's width, so routes on which they part are left out. Each activation energy counts from the lowest state in its own cell, so where the boundary binds the mover it can have a higher one than the crystal and still carry more. An activation energy adds the cost of forming that defect from the lowest state of Ni in the same cell, with the host's atoms taken from or given to the perfect crystal.", "known_errors": "In random cases without a gap, a second search, twice as hard and on another potential, changed the easiest direction's value by 0.03 eV on average (2% of the mean value), and by over 0.1 eV in 4 of 32, and the other direction's by 0.02 eV on average (1% of the mean value), and by over 0.1 eV in 3 of 32. In tests, mostly of metals' grain boundaries, a new search in a cell of about twice the area changed the easiest direction's value by 0.15 eV on average (8% of the mean value), and by over 0.1 eV in 7 of 12, and the other direction's by 0.13 eV on average (6% of the mean value), and by over 0.1 eV in 3 of 11. One ordered boundary or interface at 0 K isn't a real one, which is more disordered and has many routes.", "lab_check": "This sort missed its lab check, of activation energies in metals. Differences between guests in one metal were off by 0.41 eV, or 148% of their measured size. Differences between metals' self-diffusion were off by 0.50 eV, or 54% of their measured size. Most guests' measurements are of the triple product, which includes segregation, and were compared with the route's top over the guest in the perfect crystal. The median of three of our higher-energy boundaries stood for a polycrystal. Each was taken in its easiest direction, though a real polycrystal needs the harder ones too.", "clean_boundary": {"method": "r²SCAN", "crystal": "fcc", "sigma": 7, "disorientation_deg": 38.21, "energy_J_m2": 1.349, "excess_volume_A": 0.25, "work_of_separation_J_m2": 4.01, "roomiest_hole_radius_A": 2.13, "roomiest_hole_radius_in_the_bulk_A": 1.9, "repeat_in_coincidence_cells": 1, "found_by": "A search of 1,778 trials on interatomic potentials, ranked by the learned PET-MAD, varied the grains' slide, the boundary's number of atoms and its repeat, at the crystal's composition. r²SCAN relaxed the lowest candidates, and this is the lowest of those that ended soundly, or the simplest that ties with it."}, "in_the_perfect_crystal": [{"defect": "Ni on a site", "searched": {"PET-MAD": {"starts": 5, "forms": 1}, "r²SCAN": {"forms": 1}}, "forms": [{"form": "A", "Ni": {"neighbours_A": {"Rh": [2.67, 2.67, 2.67, 2.67, 2.67, 2.67, 2.67, 2.67, 2.67, 2.67, 2.67, 2.67]}, "next_atom_beyond_those_A": 3.79, "Voronoi_volume_A3": 13.4, "from_the_nearest_Rh_site_A": 0.0, "Bader_charge_e": 0.26, "moment_muB": 0.87}, "over_the_lowest_form_eV": {"r²SCAN": 0.0}}], "lowest_form_over_the_lowest_state_of_Ni_here_eV": {"r²SCAN": 0.0, "PBEsol": 0.0, "RPBE": 0.0}}, {"defect": "Ni in place of Rh, with one Rh vacancy", "searched": {"PET-MAD": {"starts": 20, "forms": 4, "paths": 9}, "r²SCAN": {"forms": 4, "paths": 2}}, "forms": [{"form": "A", "Ni": {"neighbours_A": {"Rh": [2.66, 2.66, 2.66, 2.67, 2.67, 2.67, 2.67, 2.67, 2.67, 2.67, 2.69, 2.69]}, "next_atom_beyond_those_A": 3.79, "Voronoi_volume_A3": 13.5, "from_the_nearest_Rh_site_A": 0.0, "Bader_charge_e": 0.25, "moment_muB": 0.81}, "emptiest_Rh_site_before_it_was_emptied": {"neighbours_A": {"Rh": [2.69, 2.69, 2.69, 2.69, 2.69, 2.69, 2.69, 2.69, 2.69, 2.69, 2.69, 2.69]}, "next_atom_beyond_those_A": 3.8, "Voronoi_volume_A3": 13.7}, "nearest_atom_to_that_site_now_A": 2.64, "Ni_to_that_A": 4.65, "over_the_lowest_form_eV": {"r²SCAN": 0.0}}, {"form": "B", "Ni": {"neighbours_A": {"Rh": [2.66, 2.66, 2.66, 2.66, 2.67, 2.67, 2.67, 2.67, 2.67, 2.67, 2.69, 2.69]}, "next_atom_beyond_those_A": 3.79, "Voronoi_volume_A3": 13.5, "from_the_nearest_Rh_site_A": 0.01, "Bader_charge_e": 0.28, "moment_muB": 0.91}, "emptiest_Rh_site_before_it_was_emptied": {"neighbours_A": {"Rh": [2.69, 2.69, 2.69, 2.69, 2.69, 2.69, 2.69, 2.69, 2.69, 2.69, 2.69, 2.69]}, "next_atom_beyond_those_A": 3.8, "Voronoi_volume_A3": 13.7}, "nearest_atom_to_that_site_now_A": 2.64, "Ni_to_that_A": 5.36, "over_the_lowest_form_eV": {"r²SCAN": 0.01}}, {"form": "C", "Ni": {"neighbours_A": {"Rh": [2.63, 2.63, 2.63, 2.63, 2.65, 2.65, 2.68, 2.68, 2.68, 2.68, 2.71]}, "next_atom_beyond_those_A": 3.74, "Voronoi_volume_A3": 14.3, "from_the_nearest_Rh_site_A": 0.03, "Bader_charge_e": 0.25, "moment_muB": 0.79}, "emptiest_Rh_site_before_it_was_emptied": {"neighbours_A": {"Rh": [2.69, 2.69, 2.69, 2.69, 2.69, 2.69, 2.69, 2.69, 2.69, 2.69, 2.69, 2.69]}, "next_atom_beyond_those_A": 3.8, "Voronoi_volume_A3": 13.7}, "nearest_atom_to_that_site_now_A": 2.63, "Ni_to_that_A": 2.65, "over_the_lowest_form_eV": {"r²SCAN": 0.05}}], "lowest_form_over_the_lowest_state_of_Ni_here_eV": {"r²SCAN": 1.8, "PBEsol": 2.03, "RPBE": 1.68}, "main_hops": [{"hop": 1, "between_forms": ["C", "C"], "atoms_that_move_A": [["Ni", 2.62]], "Ni_at_the_top": {"neighbours_A": {"Rh": [2.41, 2.41, 2.41, 2.41, 2.91, 2.91, 2.91, 2.91]}, "next_atom_beyond_those_A": 3.53, "Voronoi_volume_A3": 16.7, "Bader_charge_e": 0.37, "moment_muB": 1.08}, "top_over_its_two_ends_eV": {"r²SCAN": [1.12, 1.12]}, "top_over_the_lowest_form_eV": {"r²SCAN": 1.16}}, {"hop": 2, "between_forms": ["C", "C"], "atoms_that_move_A": [["Rh", 2.58]], "Rh_at_the_top": {"neighbours_A": {"Ni": [2.38], "Rh": [2.44, 2.47, 2.54, 2.78, 2.78, 3.04, 3.04]}, "next_atom_beyond_those_A": 3.4, "Voronoi_volume_A3": 17.1, "Bader_charge_e": 0.05, "moment_muB": 0.38}, "top_over_its_two_ends_eV": {"r²SCAN": [1.59, 1.59]}, "top_over_the_lowest_form_eV": {"r²SCAN": 1.63}}], "lowest_route_in_any_direction": {"hops_in_a_repeat": 4, "repeat_A": 2.69, "highest_hop": 2, "migration_barrier_eV": {"r²SCAN": 1.63, "PBEsol": 1.74, "RPBE": 1.52}}}, {"defect": "Ni as an interstitial, or on a site beside an interstitial Rh atom", "not_calculated": "The learned potential put this defect's forms, and any routes that it found, over 1 eV above another's."}], "at_the_boundary": [{"defect": "Ni on a site", "searched": {"PET-MAD": {"starts": 25, "forms": 9}, "r²SCAN": {"forms": 2}}, "forms": [{"form": "A", "Ni": {"height_A": 0.55, "neighbours_A": {"Rh": [2.41, 2.47, 2.52, 2.54, 2.55, 2.55, 2.55, 2.62, 2.62]}, "next_atom_beyond_those_A": 3.46, "Voronoi_volume_A3": 13.2, "from_the_nearest_Rh_site_A": 0.02, "Bader_charge_e": 0.17, "moment_muB": 0.6}, "over_the_lowest_form_eV": {"r²SCAN": 0.0}}], "lowest_form_over_the_lowest_state_of_Ni_here_eV": {"r²SCAN": 0.0, "PBEsol": 0.0, "RPBE": 0.0}}, {"defect": "Ni in place of Rh, with one Rh vacancy", "searched": {"PET-MAD": {"starts": 292, "forms": 267, "paths": 439}, "r²SCAN": {"forms": 12, "paths": 8, "further_tops_looked_at": 10}}, "forms": [{"form": "A", "Ni": {"height_A": 0.54, "neighbours_A": {"Rh": [2.41, 2.49, 2.5, 2.51, 2.52, 2.55, 2.56, 2.61, 2.61]}, "next_atom_beyond_those_A": 3.44, "Voronoi_volume_A3": 13.1, "from_the_nearest_Rh_site_A": 0.05, "Bader_charge_e": 0.16, "moment_muB": 0.51}, "emptiest_Rh_site_before_it_was_emptied": {"height_A": 0.52, "neighbours_A": {"Rh": [2.48, 2.52, 2.55, 2.58, 2.59, 2.6, 2.61, 2.64, 2.66]}, "next_atom_beyond_those_A": 3.45, "Voronoi_volume_A3": 14.0}, "nearest_atom_to_that_site_now_A": 2.14, "Ni_to_that_A": 4.61, "over_the_lowest_form_eV": {"r²SCAN": 0.0}}, {"form": "B", "Ni": {"height_A": 0.53, "neighbours_A": {"Rh": [2.42, 2.47, 2.52, 2.52, 2.52, 2.53, 2.54, 2.57, 2.61]}, "next_atom_beyond_those_A": 3.49, "Voronoi_volume_A3": 13.0, "from_the_nearest_Rh_site_A": 0.02, "Bader_charge_e": 0.17, "moment_muB": 0.71}, "emptiest_Rh_site_before_it_was_emptied": {"height_A": 0.52, "neighbours_A": {"Rh": [2.48, 2.52, 2.55, 2.58, 2.59, 2.6, 2.61, 2.64, 2.66]}, "next_atom_beyond_those_A": 3.45, "Voronoi_volume_A3": 14.0}, "nearest_atom_to_that_site_now_A": 2.2, "Ni_to_that_A": 3.44, "over_the_lowest_form_eV": {"r²SCAN": 0.01}}, {"form": "C", "Ni": {"height_A": 0.51, "neighbours_A": {"Rh": [2.45, 2.5, 2.5, 2.54, 2.56, 2.57, 2.59, 2.59, 2.61]}, "next_atom_beyond_those_A": 3.42, "Voronoi_volume_A3": 13.4, "from_the_nearest_Rh_site_A": 0.05, "Bader_charge_e": 0.18, "moment_muB": 0.59}, "emptiest_Rh_site_before_it_was_emptied": {"height_A": 0.52, "neighbours_A": {"Rh": [2.48, 2.52, 2.55, 2.58, 2.59, 2.6, 2.61, 2.64, 2.66]}, "next_atom_beyond_those_A": 3.45, "Voronoi_volume_A3": 14.0}, "nearest_atom_to_that_site_now_A": 2.15, "Ni_to_that_A": 4.32, "over_the_lowest_form_eV": {"r²SCAN": 0.07}}, {"form": "D", "Ni": {"height_A": 0.85, "neighbours_A": {"Rh": [2.46, 2.52, 2.54, 2.56, 2.57, 2.58, 2.75, 2.92, 3.01]}, "next_atom_beyond_those_A": 3.2, "Voronoi_volume_A3": 15.3, "from_the_nearest_Rh_site_A": 0.08, "Bader_charge_e": 0.22, "moment_muB": 0.54}, "emptiest_Rh_site_before_it_was_emptied": {"height_A": 0.52, "neighbours_A": {"Rh": [2.48, 2.52, 2.55, 2.58, 2.59, 2.6, 2.61, 2.64, 2.66]}, "next_atom_beyond_those_A": 3.45, "Voronoi_volume_A3": 14.0}, "nearest_atom_to_that_site_now_A": 2.17, "Ni_to_that_A": 2.45, "over_the_lowest_form_eV": {"r²SCAN": 0.27}}, {"form": "E", "Ni": {"height_A": 0.54, "neighbours_A": {"Rh": [2.47, 2.48, 2.49, 2.51, 2.58, 2.58, 2.58, 2.58]}, "next_atom_beyond_those_A": 3.45, "Voronoi_volume_A3": 14.9, "from_the_nearest_Rh_site_A": 0.1, "Bader_charge_e": 0.17, "moment_muB": 0.47}, "emptiest_Rh_site_before_it_was_emptied": {"height_A": 0.85, "neighbours_A": {"Rh": [2.48, 2.52, 2.6, 2.62, 2.64, 2.68, 2.73, 2.77, 2.89, 2.91]}, "next_atom_beyond_those_A": 3.2, "Voronoi_volume_A3": 14.9}, "nearest_atom_to_that_site_now_A": 2.25, "Ni_to_that_A": 2.41, "over_the_lowest_form_eV": {"r²SCAN": 0.34}}, {"form": "F", "Ni": {"height_A": 0.89, "neighbours_A": {"Rh": [2.48, 2.51, 2.54, 2.6, 2.6, 2.64, 2.69, 2.73, 2.79, 2.83]}, "next_atom_beyond_those_A": 3.2, "Voronoi_volume_A3": 14.3, "from_the_nearest_Rh_site_A": 0.05, "Bader_charge_e": 0.22, "moment_muB": 0.69}, "emptiest_Rh_site_before_it_was_emptied": {"height_A": 0.85, "neighbours_A": {"Rh": [2.48, 2.52, 2.6, 2.62, 2.64, 2.68, 2.73, 2.77, 2.89, 2.91]}, "next_atom_beyond_those_A": 3.2, "Voronoi_volume_A3": 14.9}, "nearest_atom_to_that_site_now_A": 2.25, "Ni_to_that_A": 3.72, "over_the_lowest_form_eV": {"r²SCAN": 0.49}}, {"form": "G", "Ni": {"height_A": 0.95, "neighbours_A": {"Rh": [2.44, 2.46, 2.53, 2.56, 2.58, 2.63, 2.75, 2.75, 2.87]}, "next_atom_beyond_those_A": 3.32, "Voronoi_volume_A3": 15.1, "from_the_nearest_Rh_site_A": 0.12, "Bader_charge_e": 0.23, "moment_muB": 0.71}, "emptiest_Rh_site_before_it_was_emptied": {"height_A": 1.38, "neighbours_A": {"Rh": [2.55, 2.61, 2.63, 2.66, 2.68, 2.68, 2.72, 2.72, 2.73, 2.74, 2.91]}, "next_atom_beyond_those_A": 3.59, "Voronoi_volume_A3": 14.5}, "nearest_atom_to_that_site_now_A": 2.34, "Ni_to_that_A": 2.62, "over_the_lowest_form_eV": {"r²SCAN": 0.67}}], "lowest_form_over_the_lowest_state_of_Ni_here_eV": {"r²SCAN": 1.01, "PBEsol": 1.06, "RPBE": 0.9}, "main_hops": [{"hop": 1, "between_forms": ["one that isn't listed", "F"], "atoms_that_move_A": [["Rh", 2.21]], "Rh_at_the_top": {"height_A": 0.55, "neighbours_A": {"Rh": [2.41, 2.54, 2.59, 2.62, 2.8, 3.05, 3.06], "Ni": [2.58]}, "next_atom_beyond_those_A": 3.2, "Voronoi_volume_A3": 16.8, "Bader_charge_e": 0.0, "moment_muB": 0.26}, "top_over_the_lowest_form_eV": {"r²SCAN": 0.88}}, {"hop": 2, "between_forms": ["D", "E"], "atoms_that_move_A": [["Ni", 2.34]], "Ni_at_the_top": {"height_A": 0.56, "neighbours_A": {"Rh": [2.32, 2.42, 2.46, 2.65]}, "next_atom_beyond_those_A": 2.94, "Voronoi_volume_A3": 17.0, "Bader_charge_e": 0.31, "moment_muB": 0.94}, "top_over_its_two_ends_eV": {"r²SCAN": [0.65, 0.59]}, "top_over_the_lowest_form_eV": {"r²SCAN": 0.92}}, {"hop": 3, "between_forms": ["D", "G"], "atoms_that_move_A": [["Rh", 2.22]], "Rh_at_the_top": {"height_A": 0.51, "neighbours_A": {"Ni": [2.4], "Rh": [2.56, 2.57, 2.59, 2.64, 2.65, 2.87, 3.02]}, "next_atom_beyond_those_A": 3.22, "Voronoi_volume_A3": 16.5, "Bader_charge_e": -0.01, "moment_muB": 0.44}, "top_over_its_two_ends_eV": {"r²SCAN": [0.65, 0.25]}, "top_over_the_lowest_form_eV": {"r²SCAN": 0.92}}, {"hop": 4, "between_forms": ["F", "G"], "atoms_that_move_A": [["Rh", 2.8]], "Rh_at_the_top": {"height_A": 0.58, "neighbours_A": {"Rh": [2.42, 2.51, 2.59, 2.61, 2.81, 3.05], "Ni": [2.53]}, "next_atom_beyond_those_A": 3.12, "Voronoi_volume_A3": 16.9, "Bader_charge_e": 0.01, "moment_muB": 0.18}, "top_over_its_two_ends_eV": {"r²SCAN": [0.46, 0.27]}, "top_over_the_lowest_form_eV": {"r²SCAN": 0.95}}], "lowest_route_along_[-111]": {"hops_in_a_repeat": 18, "repeat_A": {"[-111]": 2.19, "[1-45]": 8.21}, "highest_hop": 4, "migration_barrier_eV": {"r²SCAN": 0.95, "PBEsol": 1.12, "RPBE": 0.9}}, "lowest_route_along_[1-45]": {"hops_in_a_repeat": 18, "repeat_A": {"[-111]": 2.19, "[1-45]": 8.21}, "highest_hop": 4, "migration_barrier_eV": {"r²SCAN": 0.95, "PBEsol": 1.12, "RPBE": 0.9}}}, {"defect": "Ni as an interstitial, or on a site beside an interstitial Rh atom", "searched": {"PET-MAD": {"starts": 174, "forms": 27, "paths": 369}, "r²SCAN": {"forms": 4, "paths": 6, "further_tops_looked_at": 4}}, "forms": [{"form": "A", "Ni": {"height_A": 0.48, "neighbours_A": {"Rh": [2.32, 2.33, 2.36, 2.37, 2.38, 2.41, 2.52, 2.56, 2.57]}, "next_atom_beyond_those_A": 3.29, "Voronoi_volume_A3": 11.3, "from_the_nearest_Rh_site_A": 2.07, "Bader_charge_e": 0.13, "moment_muB": -0.0}, "over_the_lowest_form_eV": {"r²SCAN": 0.0}}, {"form": "B", "Ni": {"height_A": 1.17, "neighbours_A": {"Rh": [2.38, 2.4, 2.52, 2.53, 2.53, 2.54, 2.65, 2.68, 2.71, 2.79]}, "next_atom_beyond_those_A": 3.48, "Voronoi_volume_A3": 13.3, "from_the_nearest_Rh_site_A": 0.47, "Bader_charge_e": 0.18, "moment_muB": 0.0}, "Rh_atom_farthest_off_a_site": {"height_A": 0.47, "neighbours_A": {"Rh": [2.38, 2.4, 2.44, 2.48, 2.48, 2.51, 2.53, 2.67], "Ni": [2.4]}, "next_atom_beyond_those_A": 3.19, "Voronoi_volume_A3": 12.0, "from_the_nearest_Rh_site_A": 1.99}, "Ni_to_that_A": 2.4, "host_atoms_well_off_their_sites": 1, "over_the_lowest_form_eV": {"r²SCAN": 0.87}}, {"form": "C", "Ni": {"height_A": 0.67, "neighbours_A": {"Rh": [2.37, 2.38, 2.45, 2.46, 2.51, 2.6, 2.63, 2.76, 2.92]}, "next_atom_beyond_those_A": 2.98, "Voronoi_volume_A3": 13.2, "from_the_nearest_Rh_site_A": 0.28, "Bader_charge_e": 0.17, "moment_muB": -0.0}, "Rh_atom_farthest_off_a_site": {"height_A": 0.39, "neighbours_A": {"Rh": [2.35, 2.41, 2.44, 2.46, 2.49, 2.56, 2.6, 2.6], "Ni": [2.38]}, "next_atom_beyond_those_A": 3.36, "Voronoi_volume_A3": 12.0, "from_the_nearest_Rh_site_A": 2.01}, "Ni_to_that_A": 2.38, "host_atoms_well_off_their_sites": 1, "over_the_lowest_form_eV": {"r²SCAN": 0.9}}, {"form": "D", "Ni": {"height_A": 1.18, "neighbours_A": {"Rh": [2.34, 2.45, 2.46, 2.46, 2.54, 2.57, 2.66, 2.7]}, "next_atom_beyond_those_A": 2.98, "Voronoi_volume_A3": 13.7, "from_the_nearest_Rh_site_A": 0.4, "Bader_charge_e": 0.22, "moment_muB": 0.64}, "Rh_atom_farthest_off_a_site": {"height_A": 0.35, "neighbours_A": {"Ni": [2.34], "Rh": [2.37, 2.4, 2.44, 2.49, 2.5, 2.52, 2.58, 2.67]}, "next_atom_beyond_those_A": 3.32, "Voronoi_volume_A3": 12.0, "from_the_nearest_Rh_site_A": 2.0}, "Ni_to_that_A": 2.34, "host_atoms_well_off_their_sites": 1, "over_the_lowest_form_eV": {"r²SCAN": 0.98}}], "lowest_form_over_the_lowest_state_of_Ni_here_eV": {"r²SCAN": 0.67, "PBEsol": 0.74, "RPBE": 0.65}, "main_hops": [{"hop": 1, "between_forms": ["A", "B"], "atoms_that_move_A": [["Ni", 2.32], ["Rh", 2.01]], "Ni_at_the_top": {"height_A": 0.28, "neighbours_A": {"Rh": [2.28, 2.37, 2.39, 2.43]}, "next_atom_beyond_those_A": 2.69, "Voronoi_volume_A3": 14.2, "Bader_charge_e": 0.25, "moment_muB": 0.49}, "top_over_its_two_ends_eV": {"r²SCAN": [1.52, 0.65]}, "top_over_the_lowest_form_eV": {"r²SCAN": 1.52}}, {"hop": 2, "between_forms": ["B", "D"], "atoms_that_move_A": [["Rh", 2.51], ["Rh", 2.01]], "Rh_at_the_top": {"height_A": 0.69, "neighbours_A": {"Rh": [2.36, 2.41, 2.46, 2.58, 2.58, 2.6, 2.81], "Ni": [2.37]}, "next_atom_beyond_those_A": 3.15, "Voronoi_volume_A3": 13.9, "Bader_charge_e": -0.03, "moment_muB": 0.02}, "top_over_its_two_ends_eV": {"r²SCAN": [0.94, 0.83]}, "top_over_the_lowest_form_eV": {"r²SCAN": 1.81}}, {"hop": 3, "between_forms": ["A", "C"], "atoms_that_move_A": [["Ni", 2.51], ["Rh", 2.13]], "Ni_at_the_top": {"height_A": 0.51, "neighbours_A": {"Rh": [2.19, 2.24, 2.34, 2.37]}, "next_atom_beyond_those_A": 2.64, "Voronoi_volume_A3": 13.1, "Bader_charge_e": 0.17, "moment_muB": 0.0}, "top_over_its_two_ends_eV": {"r²SCAN": [2.29, 1.39]}, "top_over_the_lowest_form_eV": {"r²SCAN": 2.29}}], "lowest_route_along_[-111]": {"hops_in_a_repeat": 6, "repeat_A": {"[-111]": 6.58, "[1-45]": 0.0}, "highest_hop": 2, "migration_barrier_eV": {"r²SCAN": 1.81, "PBEsol": 1.91, "RPBE": 1.6}}, "lowest_route_along_[1-45]": {"hops_in_a_repeat": 2, "repeat_A": {"[-111]": 2.19, "[1-45]": 4.11}, "highest_hop": 3, "migration_barrier_eV": {"r²SCAN": 2.29, "PBEsol": 2.46, "RPBE": 2.08}}}], "result": {"in the perfect crystal": {"carried_in_r²SCAN_by": "Ni in place of Rh, with one Rh vacancy", "activation_energy_eV": {"r²SCAN": 3.43, "PBEsol": 3.77, "RPBE": 3.19}}, "along [-111]": {"carried_in_r²SCAN_by": "Ni in place of Rh, with one Rh vacancy", "activation_energy_eV": {"r²SCAN": 1.96, "PBEsol": 2.18, "RPBE": 1.8}}, "along [1-45]": {"carried_in_r²SCAN_by": "Ni in place of Rh, with one Rh vacancy", "activation_energy_eV": {"r²SCAN": 1.96, "PBEsol": 2.18, "RPBE": 1.8}}, "segregation_energy_eV_negative_if_bound": {"r²SCAN": -0.23, "PBEsol": -0.33, "RPBE": -0.24}, "easiest_top_over_the_lowest_state_in_the_perfect_crystal_eV": {"r²SCAN": 1.73, "PBEsol": 1.86, "RPBE": 1.56}, "easiest_direction_less_the_perfect_crystal_eV": {"r²SCAN": -1.47, "PBEsol": -1.59, "RPBE": -1.39}, "agreement": "The methods agree on the sign. In r²SCAN, PBEsol and RPBE the activation energy is lower along the boundary. They span 0.20 eV, or 13% of the largest.", "with_the_segregation_energy_counted": {"about": "That difference plus the segregation energy is the change in the activation energy of the flux of Ni, while it's dilute and in equilibrium with the perfect crystal. A strongly bound one soon fills its sites, and then gains less.", "easiest_direction_less_the_perfect_crystal_eV": {"r²SCAN": -1.7, "PBEsol": -1.91, "RPBE": -1.63}, "agreement": "The methods agree on the sign. In r²SCAN, PBEsol and RPBE that flux has a lower activation energy along the boundary. They span 0.28 eV, or 15% of the largest."}, "log10_rates": {"about": "The common logarithm of (kT/h) exp(−E/kT), per second, with that activation energy as E. The prefactor is assumed, and entropies and correlation are left out, so it may be off by a few powers of ten.", "at_100_C": {"easiest direction": {"r²SCAN": -13.6, "PBEsol": -16.6, "RPBE": -11.4, "spread": 5.2}, "perfect crystal": {"r²SCAN": -33.4, "PBEsol": -38.0, "RPBE": -30.2, "spread": 7.8}}, "at_400_C": {"easiest direction": {"r²SCAN": -1.5, "PBEsol": -3.2, "RPBE": -0.3, "spread": 2.9}, "perfect crystal": {"r²SCAN": -12.5, "PBEsol": -15.1, "RPBE": -10.7, "spread": 4.4}}}}, "structures": {"of": "Ni in place of Rh, with one Rh vacancy, at the boundary, relaxed in r²SCAN", "cell_A": [[8.7772, -4.1051, 0.0], [2.1943, 8.2103, 0.0], [0.0, 0.0, 24.8754]], "boundary_at_z_A": 12.44, "symbols": "Rh Rh Rh Rh Rh Rh Rh Rh Rh Rh Rh Rh Rh Rh Rh Rh Rh Rh Rh Rh Rh Rh Rh Rh Rh Rh Rh Rh Rh Rh Rh Rh Rh Rh Rh Rh Rh Rh Rh Rh Rh Rh Rh Rh Rh Rh Rh Rh Rh Rh Rh Rh Rh Rh Rh Rh Rh Rh Rh Rh Rh Rh Rh Rh Rh Rh Rh Rh Rh Rh Rh Rh Rh Rh Rh Rh Rh Rh Rh Rh Rh Rh Rh Rh Rh Rh Rh Rh Rh Rh Rh Rh Rh Rh Rh Rh Rh Rh Rh Rh Rh Rh Rh Rh Rh Rh Rh Rh Rh Rh Rh Rh Rh Rh Rh Rh Rh Rh Rh Rh Rh Rh Rh Rh Rh Rh Rh Rh Rh Rh Rh Rh Rh Rh Rh Rh Rh Rh Rh Rh Rh Rh Ni", "lowest_form_A": [[2.66, 3.67, 0.52], [0.66, 5.29, 0.85], [0.54, 2.43, 1.38], [-1.68, 3.95, 1.9], [1.61, 3.95, 22.97], [1.64, 6.53, 23.5], [-0.44, 1.18, 24.03], [-0.63, 3.67, 24.35], [9.25, 3.67, 0.52], [7.24, 5.29, 0.85], [7.12, 2.43, 1.38], [4.9, 3.95, 1.9], [8.19, 3.95, 22.97], [8.22, 6.53, 23.5], [6.14, 1.18, 24.03], [5.96, 3.67, 24.35], [7.05, 7.78, 0.52], [5.04, 9.39, 0.85], [4.93, 6.53, 1.38], [2.71, 8.06, 1.9], [6.0, 8.06, 22.97], [6.02, 10.64, 23.5], [3.95, 5.29, 24.03], [3.76, 7.78, 24.35], [2.74, 5.44, 2.44], [2.72, 2.78, 2.96], [0.52, 4.25, 3.43], [0.53, 1.62, 3.96], [-1.66, 3.08, 4.48], [2.73, 4.55, 4.99], [0.53, 6.01, 5.49], [0.52, 3.38, 6.0], [0.52, 0.76, 6.52], [2.71, 6.33, 7.02], [2.72, 3.69, 7.53], [0.51, 5.15, 8.05], [0.5, 2.5, 8.56], [-1.67, 3.97, 9.09], [2.69, 5.48, 9.56], [2.67, 2.79, 10.09], [0.56, 4.26, 10.58], [0.46, 1.64, 11.1], [2.45, 7.06, 11.7], [-0.5, 4.55, 12.9], [1.58, 2.95, 13.2], [1.66, 5.72, 13.8], [3.88, 4.24, 14.24], [-0.52, 2.76, 14.79], [-0.52, 5.43, 15.31], [1.68, 3.95, 15.8], [1.66, 6.58, 16.33], [3.86, 5.11, 16.84], [-0.53, 3.66, 17.35], [1.66, 2.2, 17.87], [1.66, 4.84, 18.35], [1.65, 7.46, 18.89], [-0.53, 1.89, 19.37], [-0.54, 4.53, 19.88], [1.66, 3.08, 20.41], [1.65, 5.71, 20.92], [3.83, 4.24, 21.45], [-0.55, 2.77, 21.91], [-0.54, 5.43, 22.43], [9.32, 5.44, 2.44], [9.31, 2.78, 2.96], [7.11, 4.25, 3.42], [7.12, 1.62, 3.96], [4.92, 3.08, 4.46], [9.31, 4.54, 4.99], [7.11, 6.01, 5.49], [7.1, 3.37, 5.98], [7.11, 0.75, 6.52], [9.29, 6.32, 7.02], [9.29, 3.68, 7.52], [7.09, 5.14, 8.03], [7.09, 2.51, 8.53], [4.89, 3.98, 9.1], [9.29, 5.42, 9.57], [9.27, 2.82, 10.09], [7.15, 4.28, 10.59], [7.08, 1.71, 11.05], [9.14, 6.84, 11.72], [6.15, 4.54, 12.93], [8.31, 3.07, 13.02], [8.29, 5.7, 13.75], [10.47, 4.24, 14.22], [6.09, 2.76, 14.79], [6.07, 5.41, 15.36], [8.28, 3.94, 15.77], [8.25, 6.58, 16.32], [10.44, 5.12, 16.83], [6.05, 3.65, 17.36], [8.24, 2.2, 17.87], [8.25, 4.83, 18.34], [8.24, 7.46, 18.89], [6.05, 1.88, 19.38], [6.05, 4.53, 19.89], [8.24, 3.07, 20.41], [8.24, 5.71, 20.92], [10.42, 4.24, 21.45], [6.03, 2.77, 21.92], [6.04, 5.43, 22.43], [7.13, 9.54, 2.44], [7.12, 6.88, 2.96], [4.91, 8.36, 3.43], [4.92, 5.73, 3.95], [2.73, 7.19, 4.47], [7.11, 8.65, 4.99], [4.92, 10.12, 5.5], [4.91, 7.48, 5.99], [4.91, 4.86, 6.52], [7.1, 10.44, 7.0], [7.1, 7.78, 7.51], [4.9, 9.25, 8.03], [4.9, 6.6, 8.55], [2.71, 8.08, 9.09], [7.1, 9.56, 9.52], [7.1, 6.87, 10.06], [4.95, 8.37, 10.55], [4.86, 5.81, 11.12], [6.94, 11.15, 11.66], [7.22, 8.64, 11.92], [3.95, 8.64, 12.92], [5.95, 7.02, 13.29], [6.05, 9.85, 13.82], [8.28, 8.34, 14.31], [3.85, 6.86, 14.82], [3.86, 9.53, 15.34], [6.06, 8.05, 15.83], [6.07, 10.7, 16.33], [8.25, 9.23, 16.84], [3.85, 7.76, 17.37], [6.05, 6.3, 17.88], [6.05, 8.94, 18.36], [6.04, 11.56, 18.9], [3.85, 5.99, 19.38], [3.85, 8.64, 19.89], [6.05, 7.18, 20.41], [6.04, 9.82, 20.92], [8.22, 8.34, 21.45], [3.84, 6.88, 21.91], [3.85, 9.54, 22.44], [2.8, 4.58, 11.9]], "top_of_the_easiest_route_A": [[2.66, 3.67, 0.52], [0.66, 5.29, 0.85], [0.54, 2.43, 1.38], [-1.68, 3.95, 1.9], [1.61, 3.95, 22.97], [1.64, 6.53, 23.5], [-0.44, 1.18, 24.03], [-0.63, 3.67, 24.35], [9.25, 3.67, 0.52], [7.24, 5.29, 0.85], [7.12, 2.43, 1.38], [4.9, 3.95, 1.9], [8.19, 3.95, 22.97], [8.22, 6.53, 23.5], [6.14, 1.18, 24.03], [5.96, 3.67, 24.35], [7.05, 7.78, 0.52], [5.04, 9.39, 0.85], [4.93, 6.53, 1.38], [2.71, 8.06, 1.9], [6.0, 8.06, 22.97], [6.02, 10.64, 23.5], [3.95, 5.29, 24.03], [3.76, 7.78, 24.35], [2.74, 5.44, 2.44], [2.72, 2.77, 2.95], [0.52, 4.24, 3.42], [0.53, 1.61, 3.95], [-1.67, 3.08, 4.46], [2.72, 4.54, 4.98], [0.52, 6.0, 5.48], [0.51, 3.36, 5.97], [0.52, 0.74, 6.5], [2.7, 6.32, 6.99], [2.7, 3.68, 7.5], [0.5, 5.13, 8.03], [0.51, 2.49, 8.54], [-1.7, 3.94, 9.06], [2.69, 5.47, 9.5], [2.72, 2.8, 10.06], [0.57, 4.26, 10.58], [0.52, 1.66, 11.09], [2.93, 4.65, 11.88], [-0.44, 4.5, 12.95], [1.61, 2.92, 13.22], [1.68, 5.76, 13.79], [3.93, 4.26, 14.3], [-0.5, 2.76, 14.84], [-0.5, 5.43, 15.36], [1.7, 3.95, 15.82], [1.69, 6.6, 16.33], [3.87, 5.14, 16.85], [-0.52, 3.66, 17.38], [1.67, 2.2, 17.88], [1.68, 4.84, 18.37], [1.67, 7.47, 18.9], [-0.52, 1.89, 19.39], [-0.53, 4.54, 19.89], [1.66, 3.08, 20.42], [1.66, 5.72, 20.93], [3.84, 4.24, 21.46], [-0.55, 2.78, 21.92], [-0.54, 5.44, 22.44], [9.32, 5.44, 2.44], [9.3, 2.77, 2.95], [7.1, 4.24, 3.42], [7.11, 1.61, 3.95], [4.92, 3.08, 4.46], [9.3, 4.54, 4.98], [7.11, 6.0, 5.49], [7.09, 3.36, 5.98], [7.11, 0.73, 6.51], [9.29, 6.31, 7.0], [9.28, 3.66, 7.5], [7.07, 5.12, 8.03], [7.07, 2.48, 8.54], [4.91, 3.98, 9.1], [9.28, 5.43, 9.52], [9.25, 2.75, 10.07], [7.1, 4.24, 10.57], [7.05, 1.61, 11.1], [9.15, 7.02, 11.61], [9.38, 4.54, 11.92], [6.17, 4.58, 12.95], [8.13, 2.87, 13.24], [8.23, 5.81, 13.82], [10.51, 4.25, 14.28], [6.07, 2.78, 14.84], [6.07, 5.47, 15.34], [8.28, 3.97, 15.8], [8.26, 6.59, 16.35], [10.46, 5.12, 16.84], [6.06, 3.67, 17.38], [8.27, 2.21, 17.88], [8.26, 4.84, 18.36], [8.25, 7.47, 18.91], [6.06, 1.9, 19.38], [6.06, 4.54, 19.9], [8.25, 3.08, 20.42], [8.24, 5.72, 20.93], [10.42, 4.25, 21.46], [6.03, 2.77, 21.92], [6.04, 5.44, 22.44], [7.13, 9.54, 2.44], [7.11, 6.88, 2.96], [4.91, 8.35, 3.43], [4.92, 5.72, 3.95], [2.72, 7.18, 4.45], [7.11, 8.65, 5.0], [4.91, 10.11, 5.48], [4.9, 7.47, 5.98], [4.91, 4.84, 6.52], [7.09, 10.42, 7.01], [7.09, 7.77, 7.52], [4.9, 9.25, 8.0], [4.87, 6.58, 8.55], [2.7, 8.06, 9.06], [7.1, 9.53, 9.55], [7.02, 6.82, 10.08], [4.92, 8.42, 10.46], [4.9, 6.33, 11.86], [6.98, 11.07, 11.69], [7.05, 8.49, 12.03], [4.07, 8.58, 12.9], [6.07, 9.89, 13.88], [8.29, 8.35, 14.33], [3.92, 6.86, 14.77], [3.88, 9.52, 15.34], [6.08, 8.06, 15.82], [6.07, 10.71, 16.37], [8.26, 9.24, 16.86], [3.87, 7.77, 17.36], [6.06, 6.32, 17.89], [6.06, 8.95, 18.37], [6.05, 11.58, 18.91], [3.86, 6.0, 19.39], [3.86, 8.64, 19.89], [6.05, 7.19, 20.42], [6.05, 9.82, 20.92], [8.23, 8.35, 21.46], [3.84, 6.88, 21.92], [3.85, 9.54, 22.44], [2.5, 7.1, 11.58]]}, "run_times": ["search for forms and paths on the learned potential PET-MAD, 17 runs (107 to 145 atoms): 2 to 816 s each on 8 vCPUs (AMD EPYC, Intel Xeon).", "search for forms and paths on the learned potential PET-MAD, 2 runs (143 to 145 atoms): 2,887 to 3,982 s each on 16 vCPUs (AMD EPYC).", "force constants on the learned potential PET-MAD, from which DFT's optimiser starts, 25 runs (143 to 145 atoms): 37 to 107 s each on 8 vCPUs (AMD EPYC, Intel Xeon).", "r²SCAN relaxations of forms, paths and saddles in the DFT code, 28 runs (143 to 145 atoms): 42 to 150 s each on one H100.", "r²SCAN single point, with a search for lower electronic states, in the DFT code, 27 runs (107 to 145 atoms): 32 to 63 s each on one H100.", "PBEsol stresses of the perfect crystal, for its lattice, in the DFT code (1 atoms): 6 s on 16 vCPUs (AMD EPYC).", "PBEsol single point, with a search for lower electronic states, in the DFT code, 12 runs (107 to 145 atoms): 19 to 39 s each on one H100.", "RPBE stresses of the perfect crystal, for its lattice, in the DFT code (1 atoms): 5 s on 16 vCPUs (AMD EPYC).", "RPBE single point, with a search for lower electronic states, in the DFT code, 12 runs (107 to 145 atoms): 21 to 53 s each on one H100.", "PBEsol single point, with a search for lower electronic states, in the DFT code (144 atoms): 28 s on one H200.", "RPBE single point, with a search for lower electronic states, in the DFT code (144 atoms): 24 s on one H200.", "r²SCAN relaxations of forms, paths and saddles in the DFT code (108 atoms): 452 s on 16 vCPUs (Intel Xeon 6975P-C).", "r²SCAN relaxations of forms, paths and saddles in the DFT code, 5 runs (107 atoms): 897 to 2,401 s each on 8 vCPUs (AMD EPYC 9755).", "PBEsol single point, with a search for lower electronic states, in the DFT code (108 atoms): 139 s on 8 vCPUs (AMD EPYC).", "RPBE single point, with a search for lower electronic states, in the DFT code (108 atoms): 259 s on 8 vCPUs (AMD EPYC)."]}